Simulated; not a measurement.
{"formula": "Cd2SiO4", "space_group": "Fddd", "property": "electronic permittivity and Born charges", "method": {"name": "HSE06 perturbation theory, with the ions held, on the structure from r²SCAN", "program": "dft", "known_error": "In our tests of HSE06 on 19 crystals without moments, the electronic permittivity was typically 2% from the measured one, and at worst 35% too low."}, "notes": ["The indices and the reflectance, at normal incidence, hold well below the gap and above the vibrations, and the polarisability is by Clausius and Mossotti's relation. A single permittivity is a mean over directions, and the single index and the reflectance follow from the mean electronic permittivity. The principal indices are listed lowest first, and the birefringence is their spread.", "Tensors have x along a and y in the plane of a and b, and a Born tensor is that of the atom at its site's listed position, with a row for each direction of the field.", "The structure's stability wasn't tested in HSE06.", "The remaining notes are on the crystal's structure and ground state.", "The gap of an oxide of Zn, Cd, In or tetravalent Sn in r²SCAN is often half the real one."], "structure": {"origin_choice": 2, "cell": {"a": 6.013, "b": 9.815, "c": 11.871}, "sites": [["Cd", "16f", 0.125, 0.4407, 0.125], ["Si", "8a", 0.125, 0.125, 0.125], ["O", "32h", 0.0306, 0.2709, 0.4488]], "relaxed_in": "r²SCAN", "starting_structure": "a calculated one from the Materials Project"}, "values": {"electronic_permittivity": 3.47, "refractive_index": 1.86, "principal_refractive_indices": [1.834, 1.855, 1.9], "birefringence": 0.066, "reflectance_below_the_gap": 0.091, "electronic_polarisability_Å3_per_formula_unit": 9.44, "electronic_permittivity_tensor": [[3.44, 0, 0], [0, 3.36, 0], [0, 0, 3.61]], "born_charges_e": [{"site": "Cd", "mean": 2.45, "tensor": [[2.45, 0, 0.09], [0, 2.23, 0], [0.07, 0, 2.66]]}, {"site": "Si", "mean": 3.06, "tensor": [[3.05, 0, 0], [0, 3.4, 0], [0, 0, 2.74]]}, {"site": "O", "mean": -1.99, "tensor": [[-1.99, 0.32, -0.33], [0.33, -1.97, 0.01], [-0.34, 0.14, -2.02]]}]}, "measured": ["Measured: size of the birefringence 0.014 (at 589 nm)."], "ground_state": {"method": "r²SCAN", "program": "dft", "energy_above_hull_meV_per_atom": 0, "magnetic_order": "none"}, "run_times": {"this_property": ["HSE06 single point (14 atoms, 3×3×3 k-mesh): 9 s on 16 vCPUs (AMD EPYC).", "HSE06 DFPT permittivity and Born charges with their ground state (14 atoms, 3×3×3 k-mesh, further k-points of its own for the field's response): 51 s on 16 vCPUs (AMD EPYC).", "Together these used 16 vCPU-minutes."]}}